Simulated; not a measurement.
{"material": "Pd(111) on LiGaO₂(010) (β-NaFeO₂ structure)", "family": "metal films on oxides and halides", "design": {"metal": "Pd(111)", "substrate": "LiGaO2(010)"}, "interface": "Pd(111) on LiGaO₂(010) (β-NaFeO₂ structure)", "metal_structure": "fcc", "model": "A clean film on a clean face, at 0 K. It is strained to a common cell with at least six of its atoms to a layer, and never to a smaller one or a multiple of that, even where the two lattices match, so it usually meets the face at many different sites. The work of adhesion is the work to part them, or twice the metal's surface energy if that is less. The contact angle follows from it by the Young–Dupré equation.", "method": "r²SCAN+rVV10 with PAW at 450 eV, in the DFT code. The learned potential PET-MAD searched for the face's reconstruction and the film's placing, and DFT relaxed the lowest that it found, with the ceramic's lower half held and the film's outer layers rigid. There is no dipole correction. Each material's crystal and surface energy, and an insulator's band edges, were calculated once beforehand, and aren't among this design's timed runs.", "check_against_measurements": {"summary": "The work of adhesion was compared with published wetting, mostly read at second hand (Harding 1970, Ogino 1973, Li 1992, Gladkikh 2015, and others). Nearly all is of liquid drops, whose works were divided by 0.78, the median ratio of the liquids' measured tensions to the calculated surface energies. On 46 pairs, changes were 0.73 J/m² off, against 0.84 for predicting none, but changes of substrate alone were no better than predicting none, and Fe, Co and Ni on silica came out about 1 J/m² too low. So the least change is supported only for a change of metal. A single contact angle, fitted to all pairs, does better, at 0.60. Pairs that reacted in the laboratory were left out, though some are allowed here, such as Ti on MgO. The angle was not scored, and the height and the barrier are unchecked. Three pairs that were found later, on Y₂O₃ and BaTiO₃, were missed by 0.4 to 0.6 J/m², and leave those figures nearly as they are. Only 16 of the listed crystals were compared, so the rest are unchecked, as are films of Sb, Bi and compounds.", "properties": {"work of adhesion": {"bar": "missed, with an error in a change of 0.73 J/m² where at most 0.45 was allowed, and 73% of signs right where 80% were needed", "least_change_taken_as_resolved": "0.8 J/m²"}}, "failed": {"a work of adhesion's change between two substrates": "an error in a change of 0.68 J/m², against a bar of 0.45 and 0.60 for predicting no change"}}, "known_limit": "The work to part is the strained film's, while the metal's surface energy is the unstrained one. The contact angle, the cap on the work of adhesion and any interface energy therefore mix the two, and may be biased where the strain changes the film's area by over 5%, as it does in this cell. The size of that bias wasn't calculated.", "work_of_adhesion_J_per_m2": 1.35, "work_to_part_J_per_m2": 1.35, "work_to_part_before_sides_relax_J_per_m2": 1.86, "work_to_part_by_PET_MAD_J_per_m2": 1.07, "given_back_as_sides_relax_J_per_m2": {"film": 0.09, "ceramic": 0.42}, "contact_angle_degrees": 107, "metal_surface_energy_J_per_m2": 1.89, "ceramic_surface_energy_mean_of_both_faces_J_per_m2": 1.57, "first_layer_above_highest_ceramic_atom_angstrom": 2.07, "first_layer_to_nearest_ceramic_atom": {"Pd–O": {"least_angstrom": 2.11, "mean_angstrom": 2.7, "film_atoms": 13, "film_atoms_near_the_least": 4, "near_means_within_angstrom": 0.35}, "Pd–Ga": {"least_angstrom": 2.39, "mean_angstrom": 3.01, "film_atoms": 13, "film_atoms_near_the_least": 4, "near_means_within_angstrom": 0.35}, "Pd–Li": {"least_angstrom": 2.62, "mean_angstrom": 3.16, "film_atoms": 13, "film_atoms_near_the_least": 5, "near_means_within_angstrom": 0.35}}, "in_the_top_angstrom_of_a_cell_of_the_bare_face": "2 O, 1 Li and 1 Ga", "area_angstrom2": 80.4, "film_principal_strains": [0.0082, -0.0649], "angle_as_laid_between_film_shortest_in_plane_bond_and_face_shortest_repeat_degrees": 8.8, "k_mesh": [4, 3, 1], "electron_barrier_with_HSE06_edges_eV": 2.21, "ceramic_HSE06_gap_on_its_mesh_eV": 5.12, "barrier_range_over_the_middle_atoms_eV": 0.31, "barrier_definition": "The bulk's HSE06 conduction edge, lined up on the electrostatic potential at the slab's middle atoms, less the slab's r²SCAN+rVV10 Fermi level. The range is the span of those atoms' line-ups. That span is between single sites of a thin, relaxed slab, and isn't the mean's error. In 173 test designs the innermost atoms alone moved the mean by at most about 0.25 eV.", "bulk_HSE06_and_r2SCAN_edges_seconds_on_16_CPUs": 58, "crystals": ["LiGaO₂ is indexed in Pna21, with a = 5.373 Å, b = 6.331 Å, c = 4.986 Å, as DFT relaxed it. It started from the Crystallography Open Database's entry 1526802, which PET-MAD relaxed first."], "structure_relaxed_by_PET_MAD": {"cell_angstrom": [[4.986, 5.373, 0.0], [-9.973, 5.373, 0.0], [0.0, 0.0, 31.297]], "elements": ["O", "O", "O", "Ga", "Ga", "Ga", "Li", "Li", "Li", "O", "O", "O", "O", "O", "O", "Li", "Li", "Li", "Ga", "Ga", "Ga", "O", "O", "O", "O", "O", "O", "Ga", "Ga", "Ga", "Li", "Li", "Li", "O", "O", "O", "O", "O", "O", "Li", "Li", "Li", "Ga", "Ga", "Ga", "O", "O", "O", "O", "O", "O", "Ga", "Ga", "Ga", "Li", "Li", "Li", "O", "O", "O", "O", "O", "O", "Li", "Li", "Li", "Ga", "Ga", "Ga", "O", "O", "O", "O", "O", "O", "Ga", "Ga", "Ga", "Li", "Li", "Li", "O", "O", "O", "O", "O", "O", "Li", "Li", "Li", "Ga", "Ga", "Ga", "O", "O", "O", "Pd", "Pd", "Pd", "Pd", "Pd", "Pd", "Pd", "Pd", "Pd", "Pd", "Pd", "Pd", "Pd", "Pd", "Pd", "Pd", "Pd", "Pd", "Pd", "Pd", "Pd", "Pd", "Pd", "Pd", "Pd", "Pd", "Pd", "Pd", "Pd", "Pd", "Pd", "Pd", "Pd", "Pd", "Pd", "Pd", "Pd", "Pd", "Pd", "Pd", "Pd", "Pd", "Pd", "Pd", "Pd", "Pd", "Pd", "Pd", "Pd", "Pd", "Pd", "Pd"], "positions_angstrom": [[-4.338, 10.361, 5.5], [0.648, 4.988, 5.5], [-4.338, 4.988, 5.5], [-5.042, 8.826, 5.855], [-0.056, 3.453, 5.855], [-5.042, 3.453, 5.855], [-7.501, 4.929, 5.558], [2.472, 4.929, 5.558], [-2.515, 4.929, 5.558], [-1.803, 8.482, 5.654], [-6.789, 8.482, 5.654], [-1.803, 3.11, 5.654], [-4.309, 7.698, 7.083], [0.677, 2.325, 7.083], [-4.309, 2.325, 7.083], [-4.926, 5.898, 7.061], [0.06, 0.525, 7.061], [0.06, 5.898, 7.061], [-2.461, 7.609, 7.132], [-7.447, 7.609, 7.132], [-2.461, 2.236, 7.132], [-1.905, 5.863, 7.204], [-6.891, 5.863, 7.204], [3.082, 5.863, 7.204], [-1.908, 8.547, 8.642], [-6.894, 8.547, 8.642], [-1.908, 3.174, 8.642], [-7.452, 4.931, 8.702], [2.52, 4.931, 8.702], [-2.466, 4.931, 8.702], [-4.935, 8.505, 8.771], [0.051, 3.132, 8.771], [-4.935, 3.132, 8.771], [-4.318, 10.375, 8.779], [0.669, 5.002, 8.779], [-4.318, 5.002, 8.779], [-1.822, 5.753, 10.229], [-6.808, 5.753, 10.229], [3.165, 5.753, 10.229], [-2.443, 7.621, 10.294], [-7.429, 7.621, 10.294], [-2.443, 2.248, 10.294], [-4.957, 5.82, 10.305], [0.029, 0.447, 10.305], [0.029, 5.82, 10.305], [-4.407, 7.576, 10.372], [0.58, 2.203, 10.372], [0.58, 7.576, 10.372], [-4.42, 10.265, 11.821], [0.571, 4.893, 11.822], [-4.412, 4.895, 11.819], [-4.958, 8.503, 11.884], [0.033, 3.13, 11.889], [-4.948, 3.132, 11.884], [-7.434, 4.93, 11.875], [2.539, 4.936, 11.886], [-2.439, 4.929, 11.885], [-1.816, 8.44, 11.944], [-6.81, 8.439, 11.964], [-1.818, 3.059, 11.946], [-4.318, 7.68, 13.413], [0.66, 2.314, 13.429], [0.683, 7.696, 13.418], [-4.938, 5.809, 13.488], [0.029, 0.427, 13.498], [0.055, 5.812, 13.497], [-2.465, 7.608, 13.452], [-7.463, 7.608, 13.473], [-2.452, 2.249, 13.474], [-1.914, 5.857, 13.545], [-6.924, 5.849, 13.539], [3.042, 5.849, 13.56], [-1.88, 8.545, 14.941], [-6.938, 8.529, 15.001], [-1.842, 3.216, 14.938], [-7.475, 4.902, 15.028], [2.5, 4.917, 15.068], [-2.439, 4.946, 15.068], [-4.964, 8.447, 15.14], [0.081, 3.113, 15.205], [-4.911, 3.184, 15.095], [-9.32, 4.905, 15.181], [0.659, 5.008, 15.254], [-4.286, 5.01, 15.196], [-1.758, 5.876, 16.524], [-6.822, 5.747, 16.523], [3.165, 5.815, 16.524], [-2.472, 7.637, 16.482], [-7.504, 7.544, 16.553], [-2.313, 2.25, 16.458], [-4.968, 5.802, 16.723], [0.014, 0.284, 16.74], [0.109, 6.009, 16.705], [-4.321, 7.526, 16.747], [0.614, 2.033, 16.843], [0.792, 7.722, 16.67], [-2.687, 10.159, 18.698], [1.09, 13.044, 18.78], [-0.027, 10.465, 19.016], [-4.229, 12.26, 18.912], [-5.39, 9.725, 18.87], [-1.527, 12.602, 19.052], [-6.985, 11.727, 18.931], [-3.094, 14.664, 18.938], [-8.58, 13.744, 18.61], [-9.682, 11.281, 19.077], [-5.84, 14.225, 18.837], [-11.196, 13.402, 18.953], [-7.356, 16.282, 18.679], [-1.587, 11.02, 21.263], [-2.765, 8.575, 21.127], [1.104, 11.476, 21.228], [-3.112, 13.111, 21.274], [-4.255, 10.667, 21.171], [-0.414, 13.546, 21.276], [-5.835, 12.702, 21.239], [-6.956, 10.212, 21.253], [-7.414, 14.746, 21.003], [-8.496, 12.281, 21.26], [-4.691, 15.141, 21.286], [-10.041, 14.318, 21.279], [-11.221, 11.844, 21.263], [-0.398, 11.968, 23.551], [-1.548, 9.488, 23.551], [-2.699, 7.008, 23.551], [-1.932, 14.035, 23.551], [-3.082, 11.555, 23.551], [-4.233, 9.075, 23.551], [-4.617, 13.621, 23.551], [-5.767, 11.142, 23.551], [-6.151, 15.688, 23.551], [-7.302, 13.208, 23.551], [-8.452, 10.728, 23.551], [-8.836, 15.275, 23.551], [-9.987, 12.795, 23.551], [-2.955, 10.039, 25.798], [0.881, 12.932, 25.798], [-0.27, 10.453, 25.798], [-4.489, 12.106, 25.798], [-5.64, 9.626, 25.798], [-1.804, 12.519, 25.798], [-7.174, 11.692, 25.798], [-3.338, 14.586, 25.798], [-8.708, 13.759, 25.798], [-9.859, 11.279, 25.798], [-6.023, 14.172, 25.798], [-11.393, 13.346, 25.798], [-7.557, 16.239, 25.798]]}, "structure_relaxed_by_DFT": {"cell_angstrom": [[4.986, 5.373, 0.0], [-9.973, 5.373, 0.0], [0.0, 0.0, 31.297]], "elements": ["O", "O", "O", "Ga", "Ga", "Ga", "Li", "Li", "Li", "O", "O", "O", "O", "O", "O", "Li", "Li", "Li", "Ga", "Ga", "Ga", "O", "O", "O", "O", "O", "O", "Ga", "Ga", "Ga", "Li", "Li", "Li", "O", "O", "O", "O", "O", "O", "Li", "Li", "Li", "Ga", "Ga", "Ga", "O", "O", "O", "O", "O", "O", "Ga", "Ga", "Ga", "Li", "Li", "Li", "O", "O", "O", "O", "O", "O", "Li", "Li", "Li", "Ga", "Ga", "Ga", "O", "O", "O", "O", "O", "O", "Ga", "Ga", "Ga", "Li", "Li", "Li", "O", "O", "O", "O", "O", "O", "Li", "Li", "Li", "Ga", "Ga", "Ga", "O", "O", "O", "Pd", "Pd", "Pd", "Pd", "Pd", "Pd", "Pd", "Pd", "Pd", "Pd", "Pd", "Pd", "Pd", "Pd", "Pd", "Pd", "Pd", "Pd", "Pd", "Pd", "Pd", "Pd", "Pd", "Pd", "Pd", "Pd", "Pd", "Pd", "Pd", "Pd", "Pd", "Pd", "Pd", "Pd", "Pd", "Pd", "Pd", "Pd", "Pd", "Pd", "Pd", "Pd", "Pd", "Pd", "Pd", "Pd", "Pd", "Pd", "Pd", "Pd", "Pd", "Pd"], "positions_angstrom": [[-4.338, 10.361, 5.5], [0.648, 4.988, 5.5], [-4.338, 4.988, 5.5], [-5.042, 8.826, 5.855], [-0.056, 3.453, 5.855], [-5.042, 3.453, 5.855], [-7.501, 4.929, 5.558], [2.472, 4.929, 5.558], [-2.515, 4.929, 5.558], [-1.803, 8.482, 5.654], [-6.789, 8.482, 5.654], [-1.803, 3.11, 5.654], [-4.309, 7.698, 7.083], [0.677, 2.325, 7.083], [-4.309, 2.325, 7.083], [-4.926, 5.898, 7.061], [0.06, 0.525, 7.061], [0.06, 5.898, 7.061], [-2.461, 7.609, 7.132], [-7.447, 7.609, 7.132], [-2.461, 2.236, 7.132], [-1.905, 5.863, 7.204], [-6.891, 5.863, 7.204], [3.082, 5.863, 7.204], [-1.908, 8.547, 8.642], [-6.894, 8.547, 8.642], [-1.908, 3.174, 8.642], [-7.452, 4.931, 8.702], [2.52, 4.931, 8.702], [-2.466, 4.931, 8.702], [-4.935, 8.505, 8.771], [0.051, 3.132, 8.771], [-4.935, 3.132, 8.771], [-4.318, 10.375, 8.779], [0.669, 5.002, 8.779], [-4.318, 5.002, 8.779], [-1.822, 5.753, 10.229], [-6.808, 5.753, 10.229], [3.165, 5.753, 10.229], [-2.443, 7.621, 10.294], [-7.429, 7.621, 10.294], [-2.443, 2.248, 10.294], [-4.957, 5.82, 10.305], [0.029, 0.447, 10.305], [0.029, 5.82, 10.305], [-4.407, 7.576, 10.372], [0.58, 2.203, 10.372], [0.58, 7.576, 10.372], [-4.413, 10.267, 11.816], [0.576, 4.893, 11.816], [-4.406, 4.895, 11.813], [-4.957, 8.508, 11.883], [0.032, 3.133, 11.886], [-4.952, 3.136, 11.882], [-7.432, 4.935, 11.873], [2.54, 4.94, 11.882], [-2.438, 4.936, 11.885], [-1.818, 8.442, 11.936], [-6.808, 8.444, 11.95], [-1.819, 3.065, 11.936], [-4.314, 7.689, 13.408], [0.666, 2.318, 13.419], [0.682, 7.702, 13.412], [-4.933, 5.817, 13.484], [0.034, 0.436, 13.494], [0.058, 5.818, 13.492], [-2.461, 7.618, 13.454], [-7.457, 7.614, 13.463], [-2.453, 2.257, 13.466], [-1.908, 5.868, 13.533], [-6.914, 5.857, 13.513], [3.049, 5.86, 13.535], [-1.871, 8.567, 14.93], [-6.92, 8.546, 14.975], [-1.843, 3.228, 14.922], [-7.465, 4.925, 15.015], [2.512, 4.93, 15.046], [-2.436, 4.959, 15.059], [-4.952, 8.473, 15.132], [0.081, 3.122, 15.187], [-4.904, 3.2, 15.096], [-9.31, 4.934, 15.164], [0.671, 5.012, 15.226], [-4.28, 5.026, 15.179], [-1.75, 5.897, 16.499], [-6.808, 5.808, 16.477], [3.181, 5.835, 16.485], [-2.446, 7.669, 16.477], [-7.502, 7.59, 16.526], [-2.309, 2.264, 16.438], [-4.963, 5.849, 16.693], [0.028, 0.329, 16.724], [0.115, 6.01, 16.679], [-4.3, 7.566, 16.716], [0.61, 2.092, 16.791], [0.799, 7.723, 16.652], [-2.692, 10.161, 18.712], [1.097, 13.052, 18.783], [-0.028, 10.491, 18.991], [-4.223, 12.262, 18.886], [-5.392, 9.735, 18.84], [-1.532, 12.614, 19.033], [-6.977, 11.756, 18.936], [-3.089, 14.677, 18.931], [-8.563, 13.772, 18.604], [-9.67, 11.303, 19.056], [-5.815, 14.245, 18.799], [-11.18, 13.422, 18.958], [-7.34, 16.307, 18.687], [-1.586, 11.011, 21.238], [-2.751, 8.562, 21.123], [1.112, 11.467, 21.199], [-3.11, 13.096, 21.246], [-4.249, 10.65, 21.133], [-0.412, 13.539, 21.244], [-5.822, 12.688, 21.21], [-6.95, 10.203, 21.236], [-7.401, 14.728, 20.958], [-8.486, 12.269, 21.242], [-4.689, 15.122, 21.246], [-10.024, 14.313, 21.249], [-11.214, 11.83, 21.235], [-0.406, 11.946, 23.513], [-1.557, 9.466, 23.513], [-2.708, 6.986, 23.513], [-1.941, 14.013, 23.513], [-3.092, 11.533, 23.513], [-4.242, 9.053, 23.513], [-4.626, 13.599, 23.513], [-5.776, 11.12, 23.513], [-6.16, 15.666, 23.513], [-7.311, 13.186, 23.513], [-8.461, 10.706, 23.513], [-8.845, 15.253, 23.513], [-9.996, 12.773, 23.513], [-2.964, 10.017, 25.76], [0.872, 12.91, 25.76], [-0.279, 10.431, 25.76], [-4.498, 12.084, 25.76], [-5.648, 9.604, 25.76], [-1.813, 12.497, 25.76], [-7.183, 11.671, 25.76], [-3.347, 14.564, 25.76], [-8.717, 13.737, 25.76], [-9.868, 11.257, 25.76], [-6.032, 14.15, 25.76], [-11.402, 13.324, 25.76], [-7.566, 16.217, 25.76]]}, "run_times": ["search of a film's placings with PET-MAD (148 atoms): 117 s on 16 vCPUs (AMD EPYC).", "r²SCAN+rVV10 relaxation of a slab, 5 runs (52 to 148 atoms): 50 to 440 s each on 16 vCPUs (AMD EPYC, Intel Xeon).", "r²SCAN+rVV10 levels of a slab (148 atoms): 243 s on 16 vCPUs (AMD EPYC)."]}